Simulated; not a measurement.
{"series": "the step X–Y + H₂ → X–H + H–Y (X and Y are the bond's own atoms), at the bonds of one interface in a stack of amorphous Al₂O₃ on amorphous InGaZnO₄, at interface 1, amorphous InGaZnO₄ under amorphous Al₂O₃", "what_changes": "the bond", "about": "These values are gathered from the members' own records, and the series may have further members that aren't given here. A pair of members is compared in the methods that have both. The methods disagree on it if two put it in opposite orders, each by more than any stated margin, and it's otherwise too close to tell if one is within that margin. Signs are counted likewise. A percentage is null where the mean size is within the margin. Agreement between methods doesn't show that they're right.", "quantities": [{"quantity": "the barrier from the start, in eV", "methods_and_checks": ["Plane-wave PAW DFT, with waves that fade out about a cutoff of 510 eV and end at 561, the one k-point (¼, ¼, ¼) and 0.01 eV of Gaussian smearing. A learned potential proposed each route, and r²SCAN and HSE06 each relaxed its ends and its elastic band, unless a member's note says otherwise. The other hybrids are single points on HSE06's path, and the other functionals on r²SCAN's. Each member has its own lowest route, so the partner atoms can differ, as well as what the series changes. A route has a start and an end. Each is this route's own local minimum, with the reactants or the products side by side, and their lowest form can lie well under it. Against 10 measured activation energies of H₂'s reaction with dangling bonds and of the H's loss, with zero-point terms, HSE06 was 0.35 eV off on average (16% of their size). That missed our marks, but beat predicting no change between like cases. The others' mean misses were: HISS 0.36 eV (17%), r²SCAN 0.39 eV (18%). At the Si and Ge of a channel, its barriers counted from H₂ in the gas were on average 0.33 eV too low (21%), and its energies to free an H atom 0.48 eV too high (18%). Some of the measured barriers count from H₂ dissolved in the oxide, which could move that first error by 0.1 eV (6%) either way. Those are all in Si, SiGe, SiC or SiO₂, and no other material's, passivant's or step's energy was checked."], "members": [{"member": "one of the stack's own Al–O bonds, at Al169–O105, 0.1 Å into the amorphous InGaZnO₄ from interface 1, amorphous InGaZnO₄ under amorphous Al₂O₃", "note": "In r²SCAN no part of the molecule ends on the bond's own Al169. In r²SCAN the program warned that the band's barrier is doubtful. In r²SCAN no point of the path is higher than its end, which stands for the top. HSE06 gave no path of its own. Its end relaxed to the start's bonds, or most of the way. The hybrids' values are single points on r²SCAN's path.", "HSE06": 1.58, "HISS": 1.72, "r²SCAN": 1.68, "r²SCAN+rVV10": 1.67, "RPBE": 1.51}, {"member": "one of the stack's own In–O bonds, at In31–O117, 2.0 Å into the amorphous InGaZnO₄ from interface 1, amorphous InGaZnO₄ under amorphous Al₂O₃", "note": "In HSE06 and r²SCAN no part of the molecule ends on the bond's own In31. In HSE06 the program warned that an end may lie above its minimum, which would make the barrier from it too low. The two paths differ in whether O82–Al149, In22–O65 and O82–Al176 change, so some of the functionals' spread may come from that.", "HSE06": 0.71, "HISS": 0.8, "r²SCAN": 0.74, "r²SCAN+rVV10": 0.74, "RPBE": 0.77}], "agreement": {"margin": 0.05, "all methods": {"on_each_member's_sign": {"agree": 2, "disagree": 0}, "on_each_pair's_order": {"agree": 1, "disagree": 0}}, "HISS against HSE06": {"on_each_member's_sign": {"agree": 2, "disagree": 0}, "on_each_pair's_order": {"agree": 1, "disagree": 0}, "mean_difference": 0.115, "mean_absolute_difference_as_percent_of_the_mean_size": 10.0, "mean_absolute_difference_in_changes_between_members_as_percent_of_their_mean_size": 5.7}, "r²SCAN against HSE06": {"on_each_member's_sign": {"agree": 2, "disagree": 0}, "on_each_pair's_order": {"agree": 1, "disagree": 0}, "mean_difference": 0.065, "mean_absolute_difference_as_percent_of_the_mean_size": 5.7, "mean_absolute_difference_in_changes_between_members_as_percent_of_their_mean_size": 8.0}, "r²SCAN+rVV10 against HSE06": {"on_each_member's_sign": {"agree": 2, "disagree": 0}, "on_each_pair's_order": {"agree": 1, "disagree": 0}, "mean_difference": 0.06, "mean_absolute_difference_as_percent_of_the_mean_size": 5.2, "mean_absolute_difference_in_changes_between_members_as_percent_of_their_mean_size": 6.9}, "RPBE against HSE06": {"on_each_member's_sign": {"agree": 2, "disagree": 0}, "on_each_pair's_order": {"agree": 1, "disagree": 0}, "mean_difference": -0.005, "mean_absolute_difference_as_percent_of_the_mean_size": 5.7, "mean_absolute_difference_in_changes_between_members_as_percent_of_their_mean_size": 14.9}}}, {"quantity": "the reverse barrier, in eV", "methods_and_checks": ["Plane-wave PAW DFT, with waves that fade out about a cutoff of 510 eV and end at 561, the one k-point (¼, ¼, ¼) and 0.01 eV of Gaussian smearing. A learned potential proposed each route, and r²SCAN and HSE06 each relaxed its ends and its elastic band, unless a member's note says otherwise. The other hybrids are single points on HSE06's path, and the other functionals on r²SCAN's. Each member has its own lowest route, so the partner atoms can differ, as well as what the series changes. A route has a start and an end. Each is this route's own local minimum, with the reactants or the products side by side, and their lowest form can lie well under it. Against 10 measured activation energies of H₂'s reaction with dangling bonds and of the H's loss, with zero-point terms, HSE06 was 0.35 eV off on average (16% of their size). That missed our marks, but beat predicting no change between like cases. The others' mean misses were: HISS 0.36 eV (17%), r²SCAN 0.39 eV (18%). At the Si and Ge of a channel, its barriers counted from H₂ in the gas were on average 0.33 eV too low (21%), and its energies to free an H atom 0.48 eV too high (18%). Some of the measured barriers count from H₂ dissolved in the oxide, which could move that first error by 0.1 eV (6%) either way. Those are all in Si, SiGe, SiC or SiO₂, and no other material's, passivant's or step's energy was checked."], "members": [{"member": "one of the stack's own Al–O bonds, at Al169–O105, 0.1 Å into the amorphous InGaZnO₄ from interface 1, amorphous InGaZnO₄ under amorphous Al₂O₃", "note": "In r²SCAN no part of the molecule ends on the bond's own Al169. In r²SCAN the program warned that the band's barrier is doubtful. In r²SCAN no point of the path is higher than its end, which stands for the top. HSE06 gave no path of its own. Its end relaxed to the start's bonds, or most of the way. The hybrids' values are single points on r²SCAN's path.", "HSE06": 0.0, "HISS": 0.0, "r²SCAN": 0.0, "r²SCAN+rVV10": 0.0, "RPBE": 0.0}, {"member": "one of the stack's own In–O bonds, at In31–O117, 2.0 Å into the amorphous InGaZnO₄ from interface 1, amorphous InGaZnO₄ under amorphous Al₂O₃", "note": "In HSE06 and r²SCAN no part of the molecule ends on the bond's own In31. In HSE06 the program warned that an end may lie above its minimum, which would make the barrier from it too low. The two paths differ in whether O82–Al149, In22–O65 and O82–Al176 change, so some of the functionals' spread may come from that.", "HSE06": 1.45, "HISS": 1.61, "r²SCAN": 1.32, "r²SCAN+rVV10": 1.3, "RPBE": 1.2}], "agreement": {"margin": 0.05, "all methods": {"on_each_member's_sign": {"agree": 1, "disagree": 0, "too_close_to_tell": 1}, "on_each_pair's_order": {"agree": 1, "disagree": 0}}, "HISS against HSE06": {"on_each_member's_sign": {"agree": 1, "disagree": 0, "too_close_to_tell": 1}, "on_each_pair's_order": {"agree": 1, "disagree": 0}, "mean_difference": 0.08, "mean_absolute_difference_as_percent_of_the_mean_size": 11.0, "mean_absolute_difference_in_changes_between_members_as_percent_of_their_mean_size": 11.0}, "r²SCAN against HSE06": {"on_each_member's_sign": {"agree": 1, "disagree": 0, "too_close_to_tell": 1}, "on_each_pair's_order": {"agree": 1, "disagree": 0}, "mean_difference": -0.065, "mean_absolute_difference_as_percent_of_the_mean_size": 9.0, "mean_absolute_difference_in_changes_between_members_as_percent_of_their_mean_size": 9.0}, "r²SCAN+rVV10 against HSE06": {"on_each_member's_sign": {"agree": 1, "disagree": 0, "too_close_to_tell": 1}, "on_each_pair's_order": {"agree": 1, "disagree": 0}, "mean_difference": -0.075, "mean_absolute_difference_as_percent_of_the_mean_size": 10.3, "mean_absolute_difference_in_changes_between_members_as_percent_of_their_mean_size": 10.3}, "RPBE against HSE06": {"on_each_member's_sign": {"agree": 1, "disagree": 0, "too_close_to_tell": 1}, "on_each_pair's_order": {"agree": 1, "disagree": 0}, "mean_difference": -0.125, "mean_absolute_difference_as_percent_of_the_mean_size": 17.2, "mean_absolute_difference_in_changes_between_members_as_percent_of_their_mean_size": 17.2}}}, {"quantity": "the reaction energy, in eV", "methods_and_checks": ["Plane-wave PAW DFT, with waves that fade out about a cutoff of 510 eV and end at 561, the one k-point (¼, ¼, ¼) and 0.01 eV of Gaussian smearing. A learned potential proposed each route, and r²SCAN and HSE06 each relaxed its ends and its elastic band, unless a member's note says otherwise. The other hybrids are single points on HSE06's path, and the other functionals on r²SCAN's. Each member has its own lowest route, so the partner atoms can differ, as well as what the series changes. A route has a start and an end. Each is this route's own local minimum, with the reactants or the products side by side, and their lowest form can lie well under it. Against 10 measured activation energies of H₂'s reaction with dangling bonds and of the H's loss, with zero-point terms, HSE06 was 0.35 eV off on average (16% of their size). That missed our marks, but beat predicting no change between like cases. The others' mean misses were: HISS 0.36 eV (17%), r²SCAN 0.39 eV (18%). At the Si and Ge of a channel, its barriers counted from H₂ in the gas were on average 0.33 eV too low (21%), and its energies to free an H atom 0.48 eV too high (18%). Some of the measured barriers count from H₂ dissolved in the oxide, which could move that first error by 0.1 eV (6%) either way. Those are all in Si, SiGe, SiC or SiO₂, and no other material's, passivant's or step's energy was checked."], "members": [{"member": "one of the stack's own Al–O bonds, at Al169–O105, 0.1 Å into the amorphous InGaZnO₄ from interface 1, amorphous InGaZnO₄ under amorphous Al₂O₃", "note": "In r²SCAN no part of the molecule ends on the bond's own Al169. In r²SCAN the program warned that the band's barrier is doubtful. In r²SCAN no point of the path is higher than its end, which stands for the top. HSE06 gave no path of its own. Its end relaxed to the start's bonds, or most of the way. The hybrids' values are single points on r²SCAN's path.", "HSE06": 1.58, "HISS": 1.72, "r²SCAN": 1.68, "r²SCAN+rVV10": 1.67, "RPBE": 1.51}, {"member": "one of the stack's own In–O bonds, at In31–O117, 2.0 Å into the amorphous InGaZnO₄ from interface 1, amorphous InGaZnO₄ under amorphous Al₂O₃", "note": "In HSE06 and r²SCAN no part of the molecule ends on the bond's own In31. In HSE06 the program warned that an end may lie above its minimum, which would make the barrier from it too low. The two paths differ in whether O82–Al149, In22–O65 and O82–Al176 change, so some of the functionals' spread may come from that.", "HSE06": -0.74, "HISS": -0.81, "r²SCAN": -0.58, "r²SCAN+rVV10": -0.56, "RPBE": -0.44}], "agreement": {"margin": 0.05, "all methods": {"on_each_member's_sign": {"agree": 2, "disagree": 0}, "on_each_pair's_order": {"agree": 1, "disagree": 0}}, "HISS against HSE06": {"on_each_member's_sign": {"agree": 2, "disagree": 0}, "on_each_pair's_order": {"agree": 1, "disagree": 0}, "mean_difference": 0.035, "mean_absolute_difference_as_percent_of_the_mean_size": 9.1, "mean_absolute_difference_in_changes_between_members_as_percent_of_their_mean_size": 9.1}, "r²SCAN against HSE06": {"on_each_member's_sign": {"agree": 2, "disagree": 0}, "on_each_pair's_order": {"agree": 1, "disagree": 0}, "mean_difference": 0.13, "mean_absolute_difference_as_percent_of_the_mean_size": 11.2, "mean_absolute_difference_in_changes_between_members_as_percent_of_their_mean_size": 2.6}, "r²SCAN+rVV10 against HSE06": {"on_each_member's_sign": {"agree": 2, "disagree": 0}, "on_each_pair's_order": {"agree": 1, "disagree": 0}, "mean_difference": 0.135, "mean_absolute_difference_as_percent_of_the_mean_size": 11.6, "mean_absolute_difference_in_changes_between_members_as_percent_of_their_mean_size": 3.9}, "RPBE against HSE06": {"on_each_member's_sign": {"agree": 2, "disagree": 0}, "on_each_pair's_order": {"agree": 1, "disagree": 0}, "mean_difference": 0.115, "mean_absolute_difference_as_percent_of_the_mean_size": 15.9, "mean_absolute_difference_in_changes_between_members_as_percent_of_their_mean_size": 15.9}}}, {"quantity": "the top's height over the separated reactants, with the site neutral, any molecule in the gas and any carrier at the band edge of amorphous InGaZnO₄, in eV", "methods_and_checks": ["Plane-wave PAW DFT, with waves that fade out about a cutoff of 510 eV and end at 561, the one k-point (¼, ¼, ¼) and 0.01 eV of Gaussian smearing. A learned potential proposed each route, and r²SCAN and HSE06 each relaxed its ends and its elastic band, unless a member's note says otherwise. The other hybrids are single points on HSE06's path, and the other functionals on r²SCAN's. Each member has its own lowest route, so the partner atoms can differ, as well as what the series changes. A route has a start and an end. Each is this route's own local minimum, with the reactants or the products side by side, and their lowest form can lie well under it. Against 10 measured activation energies of H₂'s reaction with dangling bonds and of the H's loss, with zero-point terms, HSE06 was 0.35 eV off on average (16% of their size). That missed our marks, but beat predicting no change between like cases. The others' mean misses were: HISS 0.36 eV (17%), r²SCAN 0.39 eV (18%). At the Si and Ge of a channel, its barriers counted from H₂ in the gas were on average 0.33 eV too low (21%), and its energies to free an H atom 0.48 eV too high (18%). Some of the measured barriers count from H₂ dissolved in the oxide, which could move that first error by 0.1 eV (6%) either way. Those are all in Si, SiGe, SiC or SiO₂, and no other material's, passivant's or step's energy was checked."], "members": [{"member": "one of the stack's own Al–O bonds, at Al169–O105, 0.1 Å into the amorphous InGaZnO₄ from interface 1, amorphous InGaZnO₄ under amorphous Al₂O₃", "note": "In r²SCAN no part of the molecule ends on the bond's own Al169. In r²SCAN the program warned that the band's barrier is doubtful. In r²SCAN no point of the path is higher than its end, which stands for the top. HSE06 gave no path of its own. Its end relaxed to the start's bonds, or most of the way. The hybrids' values are single points on r²SCAN's path.", "HSE06": 2.19, "HISS": 2.26, "r²SCAN": 2.16, "r²SCAN+rVV10": 2.03, "RPBE": 2.45}, {"member": "one of the stack's own In–O bonds, at In31–O117, 2.0 Å into the amorphous InGaZnO₄ from interface 1, amorphous InGaZnO₄ under amorphous Al₂O₃", "note": "In HSE06 and r²SCAN no part of the molecule ends on the bond's own In31. In HSE06 the program warned that an end may lie above its minimum, which would make the barrier from it too low. The two paths differ in whether O82–Al149, In22–O65 and O82–Al176 change, so some of the functionals' spread may come from that.", "HSE06": 1.1, "HISS": 1.14, "r²SCAN": 0.97, "r²SCAN+rVV10": 0.83, "RPBE": 1.43}], "agreement": {"margin": 0.05, "all methods": {"on_each_member's_sign": {"agree": 2, "disagree": 0}, "on_each_pair's_order": {"agree": 1, "disagree": 0}}, "HISS against HSE06": {"on_each_member's_sign": {"agree": 2, "disagree": 0}, "on_each_pair's_order": {"agree": 1, "disagree": 0}, "mean_difference": 0.055, "mean_absolute_difference_as_percent_of_the_mean_size": 3.3, "mean_absolute_difference_in_changes_between_members_as_percent_of_their_mean_size": 2.8}, "r²SCAN against HSE06": {"on_each_member's_sign": {"agree": 2, "disagree": 0}, "on_each_pair's_order": {"agree": 1, "disagree": 0}, "mean_difference": -0.08, "mean_absolute_difference_as_percent_of_the_mean_size": 4.9, "mean_absolute_difference_in_changes_between_members_as_percent_of_their_mean_size": 9.2}, "r²SCAN+rVV10 against HSE06": {"on_each_member's_sign": {"agree": 2, "disagree": 0}, "on_each_pair's_order": {"agree": 1, "disagree": 0}, "mean_difference": -0.215, "mean_absolute_difference_as_percent_of_the_mean_size": 13.1, "mean_absolute_difference_in_changes_between_members_as_percent_of_their_mean_size": 10.1}, "RPBE against HSE06": {"on_each_member's_sign": {"agree": 2, "disagree": 0}, "on_each_pair's_order": {"agree": 1, "disagree": 0}, "mean_difference": 0.295, "mean_absolute_difference_as_percent_of_the_mean_size": 17.9, "mean_absolute_difference_in_changes_between_members_as_percent_of_their_mean_size": 6.4}}}]}